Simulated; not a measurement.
{"formula": "Mg2Mo3O8", "space_group": "P6_3mc", "property": "surface energy and band edges", "of": {"face": "(1 0 -1 3)", "terminations": ["O (out of MgO), with MoO2 (out of MoO5) at 0.30 Å and MgO at 1.39 Å beneath it as cut", "2 O, with Mo at 0.62 Å, 3 O (out of MoO5) at 0.95 Å, Mg (out of MgO) at 1.29 Å and O at 1.39 Å beneath it as cut"]}, "method": {"name": "r²SCAN+U (U = 2.7 eV on Mo) on a slab", "program": "dft"}, "notes": ["The cut isn't flat, but goes round some atoms.", "The cut breaks 8.7 Mg–O (1.96 to 2.11 Å) and 6.8 Mo–O (2.08 to 2.15 Å) bonds per nm², for the two new faces together.", "The slab's two sides differ, so its energy and stress are their means, and any pair of numbers is in the order of the terminations.", "With a U, the d or f electrons at a face may have several states, and no other was sought.", "The slab is bare and stoichiometric. A learned potential (PET-OMat) chose its cut.", "The remaining notes are on the crystal's structure and ground state.", "In our tests on oxides, the gap in r²SCAN with a U missed measured ones by 0.5 eV on average, and was about as often too wide as too narrow.", "A U works against bonds between atoms of Mo or W, and favours moments in their place: in our tests with r²SCAN, it removed the pairs of MoO₂'s measured structure, and took the real La₂Mo₂O₇ from 9 to 67 meV per atom above the hull. This crystal has such bonds, so its energy above the hull is probably too high."], "caution": "Some of these results are doubtful; see the notes after them.", "values": {"mean_surface_energy_J_per_m2": null, "ionisation_energy_eV": null, "electron_affinity_eV": null}, "structure": {"cell": {"a": 5.764, "c": 9.909}, "sites": [["Mg", "2b", "1/3", "2/3", 0], ["Mg", "2b", "1/3", "2/3", 0.4347], ["Mo", "6c", 0.1456, 0.8544, 0.6964], ["O", "2a", 0, 0, 0.0532], ["O", "2b", "1/3", "2/3", 0.8021], ["O", "6c", 0.1678, 0.8322, 0.3129], ["O", "6c", 0.4873, 0.5127, 0.5801]], "relaxed_in": "r²SCAN+U (U = 2.7 eV on Mo)", "starting_structure": "a measured one from the Crystallography Open Database", "slab": {"atoms": 182, "thickness_A": 19.3, "surface_cell": {"a": 5.76, "b": 18.19, "gamma": 80.9}}}, "ground_state": {"method": "r²SCAN+U", "program": "dft", "energy_above_hull_meV_per_atom": 68, "magnetic_order": "none"}, "notes_on_the_results": {"notes": ["As cut, the slab has an electric field inside, from a polar cut or from charge that passes between its sides, and it wasn't relaxed. Another termination of this face needn't have one. Such a field tilts a slab's levels, and makes its energy depend on its thickness. So its figures are unreliable, and none is given as a value."], "on_the_method": {"known_error": "None applies, since it gives no value."}}, "run_times": {"this_property": ["The learned potential PET-OMat, first guess at the structure, which DFT may not use (26 atoms): 12 s on 4 vCPUs (AMD EPYC).", "The learned potential PET-OMat, screening and relaxations of candidate slabs, 6 runs: from 12 s (at most 128 atoms) to 6.1 min (at most 200 atoms, 7 faces) on 16 vCPUs, summing to 16 min.", "r²SCAN+U single point, 12 runs: from 12 s (26 atoms, 72 k-points) to 15 min (78 atoms, 100 k-points, cell with vacuum) on 16 vCPUs, summing to 51 min.", "r²SCAN+U single point, 3 runs (26 atoms): from 15 s (48 k-points) to 51 s (105 k-points) on 4 vCPUs (AMD EPYC), summing to 1.7 min.", "r²SCAN+U single point, 7 runs (cell with vacuum): from 38 min (182 atoms, 8 k-points) to 3.0 h (182 atoms, 30 k-points) on 32 vCPUs, summing to 13 h.", "r²SCAN+U single point, with its SCF unconverged, 6 runs (cell with vacuum): from 18 min (156 atoms, 8 k-points) to 80 min (156 atoms, 40 k-points) on 32 vCPUs, summing to 4.4 h.", "r²SCAN+U single point, out of memory, 2 runs (156 atoms, 40 k-points, cell with vacuum): 28 to 62 s each on 32 vCPUs.", "r²SCAN+U relaxation in a fixed cell, 4 runs (cell with vacuum): from 6.8 min (78 atoms, 6 k-points, 10 steps) to 37 min (130 atoms, 12 k-points, 7 steps) on 16 vCPUs (AMD EPYC), summing to 86 min.", "r²SCAN+U single point with band energies, 2 runs (130 atoms, 15 k-points, bands at 18 k-points, cell with vacuum): 6.3 to 10 min each on 32 vCPUs (AMD EPYC).", "r²SCAN+U single point with band energies (26 atoms, 48 k-points, bands at 1 k-point): 18 s on 4 vCPUs (AMD EPYC).", "HSE06 single point with band energies (26 atoms, 48 k-points, bands at 1 k-point): 38 s on 16 vCPUs (AMD EPYC).", "HSE06 single point, 2 runs (78 atoms, 6 k-points, cell with vacuum): 21 to 26 min each on 16 vCPUs (AMD EPYC).", "Together these used 625 vCPU-hours.", "These runs were for 7 cuts of its faces together."]}}